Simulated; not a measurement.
{"formula": "GaAlN2", "space_group": "Pmc2_1", "property": "point defect", "of": {"defect": "N vacancy", "site": ["N", "2b", 0.5, 0.3404, 0.8712]}, "method": {"name": "HSE06 supercell at one k-point, with the atoms held where r²SCAN left them after a search in PBEsol, and corrected for its size", "program": "VASP 6.6.1, with our DFT code for the band gap and the permittivities, and pydefect 0.10.1 for the correction", "known_error": "Seven anion vacancies' levels were 0.5 eV from measured ones on average."}, "notes": ["VASP then ran HSE06 on six of the defect's structures and on the perfect cell, with the atoms held. Those are the states that were stable in r²SCAN or might become so, and the hybrid hasn't tested any other charge. The valence-band top is the perfect cell's highest level, moved by r²SCAN's step from its k-point to the true top, and the gap of 4.4 eV is HSE06's by our DFT code.", "The remaining notes are on the crystal's structure and ground state.", "The gap in r²SCAN is typically 20 to 30% too narrow, by our tests."], "caution": "Some of these results are doubtful; see the notes after them.", "values": {"host_band_gap_eV": 4.38, "stable_charges": [3, 1, 0, -1], "further_charges_may_be_stable": true, "transition_levels": [{"charges": "+3/+1", "above_valence_band_eV": 0.66, "below_conduction_band_eV": 3.71}, {"charges": "+1/0", "above_valence_band_eV": 3.77, "below_conduction_band_eV": 0.61}, {"charges": "0/-1", "above_valence_band_eV": 4.11, "below_conduction_band_eV": 0.27}]}, "structure": {"cell": {"a": 3.145, "b": 5.438, "c": 5.093}, "sites": [["Ga", "2a", 0, 0.1683, 0], ["Al", "2b", 0.5, 0.3342, 0.4995], ["N", "2a", 0, 0.1734, 0.385], ["N", "2b", 0.5, 0.3404, 0.8712]], "relaxed_in": "r²SCAN", "starting_structure": "an ordered model of a disordered alloy, made by putting other elements into a structure from the Materials Project or the Crystallography Open Database and relaxing it with the learned potential PET-OMat"}, "ground_state": {"method": "r²SCAN", "program": "our DFT code", "energy_above_hull_meV_per_atom": 3, "magnetic_order": "none"}, "notes_on_the_results": {"notes": ["Charges from +3 to −3 were calculated, in a supercell of 64 atoms whose images lie 9.8 Å apart. There, at one mean-value k-point, away from Γ, VASP relaxed 20 defect structures with PBEsol, and then, with r²SCAN, the best at each charge that the defect held. A relaxation stops, often at its first step in the second functional, once it is predicted to gain under 4 meV more in the first or 8 meV in the second, and that gain is counted. One that runs out of steps may have up to 50 meV left. The size correction (after Kumagai and Oba) uses a static permittivity of 8.6 to 9.7 by axis. Of two sites it is on the one that is lowest at a charge of +3, by 0.29 eV in PBEsol. Its other charges were started only there, and on another site its levels may differ.", "As the Fermi level rises through the gap, the defect's charge seems to go from +3 to +1, then 0, then −1. (+3/+1) lies 0.66 eV above the valence-band top and 3.71 eV below the conduction-band bottom. It takes more than one electron at once, but there the charge +2 lies 0.02 eV higher, so near that a negative U isn't shown. (+1/0) lies 3.77 eV above the valence-band top and 0.61 eV below the conduction-band bottom. (0/−1) lies 4.11 eV above the valence-band top and 0.27 eV below the conduction-band bottom.", "Counting from the valence-band top, the study from r²SCAN's energies, in the same gap, has (+3/+2) at 0.65 eV; (+2/+1) at 0.69 eV; (+1/0) at 3.70 eV; (0/−1) at 4.19 eV.", "At a charge of +3, its 2 nearest Al (at first 1.89 Å away) move about 0.5 Å outwards, and its 2 nearest Ga (at first 1.94 Å away) move about 0.4 Å outwards. At a charge of +1, its 2 nearest Al (at first 1.89 Å away) move about 0.15 Å outwards, and its 2 nearest Ga (at first 1.94 Å away) move about 0.05 Å inwards. At a charge of 0, with one unpaired electron and 57% of the atoms' spin on two Ga, two Al and one N, its 2 nearest Al (at first 1.89 Å away) move about 0.05 Å outwards, and its 2 nearest Ga (at first 1.94 Å away) move about 0.1 Å inwards. At a charge of −1, its 2 nearest Al (at first 1.89 Å away) move about 0.05 Å inwards, and its 2 nearest Ga (at first 1.94 Å away) move about 0.15 Å inwards.", "The study in r²SCAN has these doubts, which the hybrid hasn't tested. A separate search, for the crystal's doping limits, found this defect lower, with a formation energy at the valence-band top of 7.79 eV at a charge of −1, though perhaps on another site. So a stable charge or a level may be missing or wrong here.", "HSE06 often makes so wide a gap too narrow, by a few tenths of an eV or, in the widest, by over 2 eV, so levels may lie further from one edge or both than is given, and one just inside the true gap may be missed."]}, "run_times": {"this_property": ["Our DFT code, r²SCAN single point (8 atoms, 108 k-points): 5 s on 4 vCPUs (AMD EPYC).", "Our DFT code, HSE06 single point (8 atoms, 72 k-points): 9 s on 16 vCPUs (AMD EPYC).", "Our DFT code, r²SCAN single point with band energies (8 atoms, 250 k-points, bands at 4 k-points): 7 s on 4 vCPUs (AMD EPYC).", "Our DFT code, r²SCAN DFPT Γ-point phonons, permittivity and Born charges with their ground state (8 atoms, 108 k-points, further k-points of its own for the field's response): 10 s on 16 vCPUs (AMD EPYC).", "pydefect, finite-size charge corrections, 28 runs: 2 to 3 s each on 4 vCPUs, summing to 61 s.", "Its runs, timed or not, include those on the perfect crystal, and the semilocal search for the defect's structures."]}}